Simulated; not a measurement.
{"formula": "W3Te2Se4", "space_group": "P-6m2", "property": "Seebeck coefficient against doping and temperature", "of": {"carriers": "electrons"}, "method": {"name": "Boltzmann equation at a constant relaxation time, on HSE06's bands with spin–orbit coupling, as our own script fitted them to its levels and r²SCAN's", "program": "The DFT code and BoltzTraP2 26.3.1", "known_error": "In our tests on 16 doped crystals with gaps under 1 eV in r²SCAN, it missed 66 measured coefficients by 20 μV/K in the median, and nine in ten by under 70. Our checks add no k-points between the lines that a note describes, so a value can occasionally be off by several times what they show, above all where many bands cross near an edge, as in a supercell."}, "notes": ["Each mass is that of one parabolic band with as many electrons and the same conductivity or Seebeck coefficient. Those are of the electrons alone, and count the undoped crystal's own among them.", "While one sign of carrier conducts, the coefficient depends on how the relaxation time changes with energy, and not on its length. The second set of values has scattering in proportion to the density of states, which in doped crystals missed measurements by more, nearly always falling short, and sometimes had the wrong sign.", "Doping only moves the Fermi level in the static crystal's bands, which is crude at 10²¹ per cm³. Phonon drag and polarons are left out, and whether the crystal can be so doped or so heated isn't calculated.", "The remaining notes are on the crystal's structure and ground state.", "Without spin–orbit coupling, a narrow gap in r²SCAN+rVV10 of a compound of Sb, Te, Hg or Tl can be too wide as well as too narrow.", "With spin–orbit coupling a gap in r²SCAN+rVV10 is usually too narrow, so it needn't be nearer the real one than the gap without."], "caution": "Some of these results are doubtful; see the notes after them.", "structure": {"cell": {"a": 3.373, "c": 20.91}, "sites": [["W", "1a", 0, 0, 0], ["W", "2h", "1/3", "2/3", 0.3295], ["Te", "2h", "1/3", "2/3", 0.0893], ["Se", "2g", 0, 0, 0.251], ["Se", "2g", 0, 0, 0.4079]], "relaxed_in": "r²SCAN+rVV10", "starting_structure": "a calculated one from the Alexandria database"}, "values": {"net_doping_per_cm3": [1e+18, 1e+19, 1e+20, 1e+21], "seebeck_coefficient_microvolt_per_K": {"300 K": [-510, -312, -126, -44], "600 K": [-589, -392, -202, -78], "900 K": [-439, -445, -258, -105]}, "seebeck_coefficient_with_scattering_by_density_of_states_microvolt_per_K": {"300 K": [-479, -285, -111, -8], "600 K": [-549, -354, -159, -13], "900 K": [-228, -382, -196, -31]}, "seebeck_coefficient_by_axis_microvolt_per_K": {"a": {"300 K": [-509, -312, -126, -41], "600 K": [-586, -390, -199, -74], "900 K": [-432, -441, -253, -101]}, "c": {"300 K": [null, null, null, null], "600 K": [null, null, null, null], "900 K": [null, null, null, null]}}, "conductivity_over_relaxation_time_1e18_per_ohm_m_s": {"300 K": [0.068, 0.67, 6.3, 49], "600 K": [0.062, 0.61, 5.9, 47], "900 K": [0.099, 0.56, 5.4, 43]}, "conductivity_over_relaxation_time_by_axis_1e18_per_ohm_m_s": {"a": {"300 K": [0.1, 1.0, 9.5, 69], "600 K": [0.092, 0.91, 8.8, 66], "900 K": [0.15, 0.82, 7.8, 60]}, "c": {"300 K": [null, null, null, null], "600 K": [null, null, null, null], "900 K": [null, null, null, null]}}, "undoped_seebeck_coefficient_microvolt_per_K": {"600 K": -281, "900 K": -265}, "undoped_seebeck_coefficient_with_scattering_by_density_of_states_microvolt_per_K": {"600 K": 70, "900 K": 6}, "undoped_seebeck_coefficient_by_axis_microvolt_per_K": {"a": {"600 K": -277, "900 K": -256}, "c": {"600 K": null, "900 K": null}}, "undoped_conductivity_over_relaxation_time_1e18_per_ohm_m_s": {"600 K": 0.0038, "900 K": 0.074}, "undoped_conductivity_over_relaxation_time_by_axis_1e18_per_ohm_m_s": {"a": {"600 K": 0.0057, "900 K": 0.11}, "c": {"600 K": null, "900 K": null}}, "undoped_carriers_of_each_sign_per_cm3": {"600 K": 4e+16, "900 K": 9.1e+17}, "fermi_level_above_the_conduction_band_bottom_eV": {"300 K": [-0.09, -0.03, 0.05, 0.28], "600 K": [-0.24, -0.11, 0.02, 0.27], "900 K": [-0.37, -0.22, -0.03, 0.24]}, "conductivity_mass_in_electron_masses": {"300 K": [0.42, 0.42, 0.44, 0.57], "600 K": [0.46, 0.46, 0.48, 0.6], "900 K": [0.51, 0.51, 0.52, 0.65]}, "seebeck_mass_in_electron_masses": {"300 K": [1.1, 1.1, 1.0, 1.5], "600 K": [1.1, 1.1, 1.0, 1.3], "900 K": [1.1, 1.1, 1.1, 1.3]}, "highest_power_factor_over_relaxation_time_1e10_W_per_m_K2_s": {"300 K": 11, "600 K": 29, "900 K": 50}, "doping_at_that_power_factor_per_cm3": {"300 K": 6e+19, "600 K": 8e+20, "900 K": 6e+20}, "seebeck_coefficient_at_that_power_factor_microvolt_per_K": {"300 K": -161, "600 K": -88, "900 K": -133}, "with_a_coefficient_of_at_least_100_microvolt_per_K": {"highest_power_factor_over_relaxation_time_1e10_W_per_m_K2_s": {"600 K": 28}, "doping_at_that_power_factor_per_cm3": {"600 K": 5e+20}, "seebeck_coefficient_at_that_power_factor_microvolt_per_K": {"600 K": -100}}, "gap_of_these_bands_eV": 0.77}, "ground_state": {"method": "r²SCAN+rVV10", "program": "dft", "energy_above_hull_meV_per_atom": 50, "magnetic_order": "none"}, "notes_on_the_results": {"notes": ["The bands are r²SCAN's, corrected by a fit to HSE06's own levels at 35 k-points. Near the edges the fit misses a point that is left out of it by about 4 meV, on average.", "The bands have a gap of 0.77 eV. HSE06 was made self-consistent on a thin k-mesh, which can widen a narrow gap by about 0.05 eV.", "The sums count the calculated bands' states within 1.2 eV of the band edges, with BoltzTraP2's limit on the Fermi function's argument (fd._FD_XMAX) set to 60. For the second set, our script finds the mean squared velocity at each energy in bins of 0.005 meV, on up to eight randomly shifted k-meshes.", "BoltzTraP2 interpolated the bands from 344 k-points that symmetry leaves distinct, and misses further points near the edges by about 2 meV. The crystal's lattice planes lie up to 20.9 Å apart, so each k-point near a band edge was put on a line of 16 across the zone, at right angles to those planes. As a check, the sums were repeated with lines of half as many, and with a Fourier series that is smoother from one line to the next, each time with other random shifts. That changes the given tables of Seebeck coefficients and conductivities by 5% or less, with a coefficient's size taken as at least 86 μV/K and at most 500. Any that it changes by over 5%, or doesn't give, is null, as is an axis's coefficient wherever its conductivity is. So is any mass or power factor that rests on one, or itself changes by over 10%, or whose best doping isn't settled. The values along an axis are null wherever it conducts under 2% as well as the best, since the fit's errors of a few meV can exceed the bands' own dispersion along it.", "The undoped crystal's own electrons and holes change the coefficient by 10 μV/K or more up to 10¹⁸ per cm³ at 900 K, and the second set's often at heavier doping and lower temperature too. Those values hang on the gap, and on giving electrons and holes the same relaxation time.", "The undoped values hang on the gap, and the coefficient above all on the assumption that electrons and holes have the same relaxation time. At 600 and 900 K the two sets disagree even in its sign, so the bands alone don't settle it. At 600 K they hold only for a perfect crystal, since a real one's defects can outnumber so few carriers. At 300 K so few carriers cross the gap that they aren't given.", "The values without an axis are for grains of all orientations side by side. It can conduct under 5% as well along c as it does at best, so the coefficient there is of little use, and a few carriers of the other sign can set it.", "The highest power factor is sought among the dopings of 10¹⁷ to 10²¹ per cm³ that give the coefficient the carriers' own sign, and leave the Fermi level within 0.5 eV of the gap. At 600 K its coefficient is under 100 μV/K in size, so the carriers' own conduction of heat would leave a poor thermoelectric."]}, "run_times": {"this_property": ["r²SCAN single point, 2 runs (9 atoms): 12 s (98 k-points) and 16 s (242 k-points) on 4 vCPUs (AMD EPYC).", "r²SCAN single point with band energies, 2 runs (9 atoms, 98 k-points): 12 s (bands at 6 k-points) and 16 s (bands at 39 k-points) on 4 vCPUs (AMD EPYC).", "r²SCAN+SOC single point with band energies, 5 runs (9 atoms, 98 k-points): from 11 s (bands at 11 k-points) to 28 s (bands at 65 k-points) on 16 vCPUs (AMD EPYC), summing to 86 s.", "r²SCAN+SOC single point with band energies (9 atoms, 98 k-points, bands at 5 k-points): 26 s on 4 vCPUs (AMD EPYC).", "Gaussian-process model of a hybrid's correction to the bands, 3 runs: 1 to 2 s each on 4 vCPUs (AMD EPYC), summing to 4 s.", "HSE06+SOC single point with band energies, 2 runs (9 atoms, 25 k-points, light settings): 4.0 min (bands at 12 k-points) and 4.0 min (bands at 18 k-points) on 16 vCPUs (AMD EPYC).", "r²SCAN+SOC single point with band energies, 3 runs (9 atoms, 98 k-points): from 37 s to 41 s (both of those: bands at 81 k-points) on 16 vCPUs (Intel Xeon), summing to 1.9 min.", "BoltzTraP2, band interpolation and Boltzmann transport, 3 runs (9 atoms, 16 bands): from 28 s (192 irreducible k-points) to 78 s (344 irreducible k-points) on 4 vCPUs (AMD EPYC), summing to 2.7 min.", "Together these used 3.3 vCPU-hours."]}}